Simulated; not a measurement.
{"formula": "Cr2AlC", "space_group": "P6_3/mmc", "property": "relaxed structure and ground state", "method": {"name": "B3LYP", "program": "dft", "in_general": "The crystal is relaxed with density functional theory in a plane-wave PAW code, using B3LYP, a hybrid functional that was fitted to molecules, with a fifth of exact exchange, with spin. DFT starts from a learned potential's guess (PET-MAD or PET-OMat) where that lies near the starting structure, and from the starting structure too where the guess goes far. A few collinear magnetic orders are tried wherever a moment survives, and the relaxation keeps the starting symmetry unless such an order lowers it. All this is at 0 K, for perfectly ordered crystals, without zero-point energy, spin–orbit coupling, a Hubbard U or long-range dispersion forces. Here r²SCAN relaxes each crystal first and searches its magnetic orders. B3LYP then relaxes it again on a coarser k-mesh, and its energy is corrected to the usual mesh by the change that r²SCAN shows between the two. In HSE06, where we tested it, that leaves an error of about 2 meV per atom in an insulator, and up to 20 in a metal. Where both functionals give a crystal no moments and a gap of over 0.15 eV, and r²SCAN shows that the coarser mesh displaces its structure, that is corrected in the same way.", "caveats": ["In a magnetic alloy or element, B3LYP has several states of the d orbitals, and one of lower symmetry may lie below this one. In our tests in HSE06 one did in four of eight such metals, by 0.04 to 0.21 eV per atom. Opposed spins can themselves lower the symmetry and reach such a state, so the difference between the two orders may be off by as much."]}, "notes": ["In a magnetic alloy or element, B3LYP has several states of the d orbitals, and one of lower symmetry may lie below this one. In our tests in HSE06 one did in four of eight such metals, by 0.04 to 0.21 eV per atom. Opposed spins can themselves lower the symmetry and reach such a state, so the difference between the two orders may be off by as much.", "B3LYP began from r²SCAN's result, and ran on a coarser k-mesh. Its energy is corrected to the usual mesh by the change that r²SCAN shows between the two, which in a metal leaves it uncertain by 5 to 20 meV per atom."], "structure": {"cell": {"a": 2.898, "c": 12.899}, "sites": [["Cr", "4f", "1/3", "2/3", 0.5867], ["Al", "2c", "1/3", "2/3", 0.25], ["C", "2a", 0, 0, 0]], "relaxed_in": "B3LYP", "starting_structure": "a calculated one from the Materials Project", "before_relaxation": {"space_group": "P6_3/mmc", "cell": {"a": 2.825, "c": 12.601}, "sites": [["Cr", "4f", "1/3", "2/3", 0.5851], ["Al", "2c", "1/3", "2/3", 0.25], ["C", "2a", 0, 0, 0]]}}, "values": {"volume_Å3_per_atom": 11.73, "density_g_per_cm3": 5.06, "formation_energy_eV_per_atom": 0.074, "band_gap_eV": 0.0, "magnetic_order": "antiferromagnetic", "net_spin_moment_μB_per_formula_unit": 0.0, "largest_atomic_spin_moment_μB": 1.73}, "notes_on_the_results": {"notes": ["Relaxed Cr₂AlC: space group P6_3/mmc, 8 atoms in the primitive cell, 11.73 Å³ per atom, 5.06 g/cm³", "Neighbours: Cr has 3 C at 2.01 Å, 3 Al at 2.69 Å and 9 Cr (3 at 2.79 and 6 at 2.90 Å). Al has 6 Cr at 2.69 Å and 6 Al at 2.90 Å [anticuboctahedron]. C has 6 Cr at 2.01 Å [CCr₆ octahedron].", "Formation energy: 0.074 eV per atom, from antiferromagnetic bcc Cr (space group Im-3m), fcc Al (space group Fm-3m) and graphite (space group P6_3/mmc).", "Magnetism: antiferromagnetic, with no net moment. Spins are opposed in 2/3 of the Cr–Cr pairs at 2.79 Å and in 2/3 at 2.90 Å. The spins form alternating (110) layers, 1.4 Å apart. The moments within atomic spheres, whose radii are about 0.4 of each atom's shortest bond and so grow with it, are Cr ±1.72, Al ±0.04, C ±0.15 μB. r²SCAN searched the magnetic orders from 15 collinear starts, and its best with opposed spins was then relaxed in B3LYP, as were parallel spins. In B3LYP it lies 29 meV per Cr below them, give or take 40 on these k-meshes, which is too little to rank them. In r²SCAN itself, the best order with opposed spins lies 75 meV per Cr below parallel spins.", "This order strains the crystal by up to 0.7% and shifts atoms by up to 0.06 Å, which is averaged out in the structure above.", "r²SCAN had relaxed the crystal to 11.27 Å³ per atom.", "Band gap (B3LYP): none, so it is a metal."]}, "run_times": {"this_calculation": ["r²SCAN single point, 20 runs: from 6 s (8 atoms, 432 k-points, light settings) to 41 s (16 atoms, 504 k-points, spin-polarised) on 4 vCPUs, summing to 5.9 min.", "r²SCAN single point (16 atoms, 468 k-points, spin-polarised): 11 s on 16 vCPUs (AMD EPYC).", "r²SCAN relaxation, 3 runs (spin-polarised, 6 steps): from 12 s (8 atoms, 507 k-points) to 60 s (8 atoms, 1,156 k-points) on 4 vCPUs (Intel Xeon), summing to 2.0 min.", "r²SCAN relaxation, 3 runs (spin-polarised): from 8 s (8 atoms, 507 k-points, 7 steps) to 18 s (16 atoms, 216 k-points, 10 steps) on 16 vCPUs, summing to 43 s.", "r²SCAN single point, 3 runs (8 atoms, 432 k-points, spin-polarised, light settings): 19 s to 2.5 min each on 4 vCPUs, summing to 4.0 min.", "B3LYP single point, 7 runs (spin-polarised): from 78 s (8 atoms, 200 k-points) to 21 min (16 atoms, 100 k-points) on 16 vCPUs, summing to 41 min.", "B3LYP relaxation, 3 runs (spin-polarised): from 2.7 min (8 atoms, 128 k-points, 4 steps) to 23 min (16 atoms, 100 k-points, 6 steps) on 16 vCPUs (AMD EPYC), summing to 39 min.", "Together these used 22 vCPU-hours."]}}